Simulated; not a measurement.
{"material": "amorphous SiO₂/largely crystalline HfO₂ with an oxide layer of 75% Mg and 25% Ga", "family": "dipole layers between amorphous silica and largely crystalline hafnia", "design": {"dopant": "Ga", "codopant": "Mg", "share": 75}, "added_cations_1e14_per_cm2": {"Ga": 1.81, "Mg": 5.44}, "method": "Learned potentials made this structure. NEP89 quenched the two films, and PET-MAD relaxed them, and then, with every mass set to 25 u, melted the middle of the stack at 5000 K, held it at 3200 K for 4.5 ps, cooled it to 1400 K in 9 ps and then to 100 K, and relaxed it. r²SCAN at 500 eV (PAW, Γ point, dipole correction) then relaxed it for up to 12 steps, towards 0.12 eV/Å. Atoms tagged 0 stayed where the potentials put them, and those tagged 2 moved as one body. The undoped stacks' and crystalline oxides' values were calculated beforehand in the DFT code, with the same PAW files. A threshold shift is the vacuum step of a blank, which is the same stack with a layer of HfO₂, less this stack's.", "check_against_measurements": "This method missed its check: for six elements, differences between mean shifts were 0.32 V off, where 0.25 was allowed and predicting no change gives 0.44. That supports a large change's direction, and not its size. The other quantities are unchecked. No measured shift was compared for Ga.", "limits": "There is no silicon channel, gate metal or fixed charge, and the layer was put at the interface by hand. The potentials have no explicit long-range electrostatics. PET-MAD's energies favour large dipoles more than r²SCAN's do, so it probably exaggerates differences between layers. The slab's free faces can set its gap. The melt's height is fixed by an assumed volume for each oxide, which the added thickness mostly repeats.", "note": "This is one small glass. Its step scatters from glass to glass by 0.6 to 1.2 V, depending on the layer, so only the mean of many is a prediction. A state's shares are as the DFT code divides it among the atoms, and another division would give other shares.", "zero_of_the_shifts": "The blank only adds HfO₂ to HfO₂, which should shift nothing, yet its vacuum step lies 0.26 ± 0.05 V from that of the stack with no layer, for an unknown cause. So the zero of these shifts is unsure by about that much, and those from the blank were mostly more negative than the measured ones. This layer's mean shift is negative from the blank and positive from the stack with no layer, so the calculation doesn't show which way it moves a threshold.", "threshold_shift_of_all_cells_V": {"mean": -0.257, "standard_error": 0.077, "cells": 128, "mean_from_the_stack_with_no_layer": 0.007}, "r2SCAN": {"vacuum_step_hafnia_less_silica_eV": -0.364, "slab_gap_eV": 4.035, "highest_filled_state_shares": {"Si": 0.0, "O": 0.96, "Hf": 0.04, "Ga": 0.0, "Mg": 0.0}, "lowest_empty_state_shares": {"Si": 0.14, "O": 0.65, "Hf": 0.03, "Ga": 0.07, "Mg": 0.12}, "threshold_shift_V": -1.568, "largest_force_left_eV_per_angstrom": 0.114, "dopants": {"Ga": {"effective_coordination_number": 3.96, "oxygen_bond_angstrom": 1.856, "share_of_its_oxygens_on_Si": 0.62, "share_of_its_oxygens_on_Hf": 0.25}, "Mg": {"effective_coordination_number": 4.43, "oxygen_bond_angstrom": 2.027, "share_of_its_oxygens_on_Si": 0.68, "share_of_its_oxygens_on_Hf": 0.45}}, "Si_O_Si_bridges": 38, "oxygens_on_one_Si": 20, "O_O_bonds": 0}, "structure_from_the_learned_potentials": {"cell_angstrom": [10.5, 10.5, 28.0], "elements": "Si O O O O Si Si O O O Si O Si O O Si Si O Si Si O O O O O O O Si O O Si O O O O O O O Si O Si Si O O Si O Si O O O O Si O O O O Si O O O Si O O Si O O Si O O Si Si Si O Hf Hf O O O O O O O O Hf O Hf O O O O O Hf O Hf O Hf O O O O O Hf Hf O O Hf Hf O O O O O Hf Hf O O O O Hf Hf O O O O Hf Hf O O O O Hf Hf O O Hf Hf O Hf Hf O O O Hf O O Ga Mg Mg Ga Mg O O Mg O O O O Mg Mg O O", "tags": "00000101101101110010101010110010110000110110010101101101111000011010010022122212111111222121212112212111221211122211112212211211122222211221221111111111111111111", "positions_angstrom": [[2.89, 8.423, 5.682], [7.888, 6.806, 6.031], [8.286, 2.009, 7.009], [9.665, 8.575, 5.534], [4.387, 8.602, 5.107], [8.537, 7.327, 14.3], [6.776, 9.222, 8.564], [4.154, 3.277, 9.769], [7.456, 0.72, 12.287], [8.072, 8.752, 7.7], [0.477, 8.578, 10.672], [9.794, 7.627, 10.029], [1.938, 3.24, 6.749], [6.81, 10.233, 9.784], [4.182, 7.412, 16.386], [8.547, 6.655, 9.501], [1.843, 8.073, 8.223], [3.144, 2.26, 6.27], [7.859, 7.146, 17.207], [1.388, 6.0, 6.224], [6.406, 2.187, 10.347], [4.971, 0.527, 5.517], [0.777, 8.394, 12.255], [1.742, 9.541, 5.325], [6.768, 2.965, 16.925], [8.966, 5.626, 8.219], [8.114, 5.736, 10.737], [9.752, 2.634, 12.556], [0.643, 9.047, 7.682], [0.4, 2.81, 6.445], [0.327, 1.181, 10.047], [2.182, 4.626, 5.986], [1.108, 9.878, 14.607], [10.277, 1.69, 13.717], [7.006, 9.18, 5.272], [5.868, 2.868, 5.961], [1.496, 6.551, 7.756], [10.315, 5.756, 5.927], [1.797, 8.978, 13.463], [7.094, 7.662, 9.459], [8.16, 8.385, 6.106], [6.451, 0.744, 11.048], [5.345, 2.275, 14.072], [10.125, 0.452, 6.055], [8.85, 5.644, 6.595], [1.885, 1.704, 10.148], [0.329, 9.528, 6.144], [1.858, 8.206, 9.826], [4.987, 1.571, 8.021], [9.904, 2.077, 11.031], [8.272, 3.281, 12.909], [9.874, 1.693, 7.026], [4.885, 7.76, 11.535], [4.949, 0.448, 11.591], [2.157, 7.042, 5.247], [2.904, 9.956, 12.738], [7.186, 1.382, 16.604], [2.022, 4.317, 10.766], [0.158, 10.14, 10.455], [5.635, 9.435, 7.437], [4.702, 1.822, 6.428], [6.578, 3.609, 8.323], [3.113, 8.473, 7.299], [1.792, 4.149, 12.365], [1.004, 0.664, 18.641], [1.97, 3.516, 8.334], [2.535, 3.16, 9.775], [10.328, 1.296, 8.511], [8.047, 4.34, 6.131], [5.509, 2.681, 9.119], [7.188, 3.207, 6.853], [5.518, 9.542, 5.824], [3.359, 2.052, 21.065], [10.358, 0.582, 22.458], [3.058, 5.889, 15.265], [6.854, 2.052, 21.07], [5.103, 4.539, 22.835], [5.109, 6.98, 22.886], [4.844, 8.734, 19.143], [5.11, 9.789, 22.831], [4.856, 6.259, 14.223], [6.819, 8.416, 17.173], [8.517, 8.852, 19.262], [3.233, 7.727, 18.139], [7.659, 6.839, 13.035], [0.098, 5.802, 16.256], [10.355, 4.58, 20.878], [10.353, 7.303, 21.073], [10.363, 9.831, 20.874], [10.383, 9.862, 16.741], [1.611, 9.786, 22.829], [4.514, 2.303, 15.993], [3.356, 4.58, 20.88], [3.428, 4.081, 18.538], [10.356, 2.054, 21.072], [7.043, 4.066, 18.637], [1.525, 8.356, 19.177], [3.356, 7.301, 21.076], [8.604, 4.539, 22.834], [9.46, 7.283, 17.292], [6.86, 7.299, 21.067], [3.606, 0.374, 19.02], [1.633, 0.346, 16.461], [9.756, 6.247, 14.406], [1.61, 1.728, 22.882], [3.359, 0.582, 22.457], [5.694, 7.766, 15.222], [8.602, 6.984, 22.893], [0.111, 4.11, 12.547], [0.565, 2.058, 16.464], [8.639, 3.044, 19.224], [3.362, 9.826, 20.875], [6.857, 5.833, 22.462], [8.605, 3.169, 21.36], [5.199, 3.517, 19.225], [8.722, 8.865, 14.425], [5.435, 9.228, 14.023], [1.808, 6.729, 16.757], [6.855, 0.584, 22.461], [8.606, 8.419, 21.358], [5.44, 0.788, 19.188], [1.604, 4.536, 22.834], [8.61, 9.792, 22.826], [3.748, 5.964, 18.676], [10.499, 2.678, 18.301], [1.606, 8.417, 21.358], [7.978, 0.64, 17.797], [2.589, 7.681, 14.013], [3.399, 1.983, 17.76], [5.104, 1.732, 22.888], [5.105, 3.171, 21.36], [5.109, 8.417, 21.359], [1.6, 6.978, 22.888], [6.857, 9.829, 20.877], [10.352, 5.832, 22.464], [6.715, 9.799, 18.747], [1.604, 3.431, 19.186], [1.607, 3.17, 21.358], [3.353, 5.831, 22.465], [3.078, 9.785, 17.415], [8.604, 1.732, 22.887], [6.857, 4.577, 20.879], [10.378, 9.386, 18.634], [9.949, 4.341, 17.341], [7.979, 1.293, 15.183], [4.626, 9.326, 12.404], [6.681, 7.059, 11.376], [1.252, 2.714, 14.715], [7.106, 1.938, 13.647], [3.639, 1.369, 13.138], [2.919, 1.465, 15.138], [2.282, 2.74, 12.92], [9.604, 10.499, 14.814], [7.544, 6.757, 15.581], [3.907, 4.265, 16.449], [1.429, 4.621, 15.285], [5.706, 0.719, 16.467], [8.818, 5.246, 12.552], [3.748, 6.705, 12.631], [2.582, 5.321, 13.092], [7.264, 5.912, 18.059]]}, "structure_after_r2SCAN": {"cell_angstrom": [10.5, 10.5, 28.0], "elements": "Si O O O O Si Si O O O Si O Si O O Si Si O Si Si O O O O O O O Si O O Si O O O O O O O Si O Si Si O O Si O Si O O O O Si O O O O Si O O O Si O O Si O O Si O O Si Si Si O Hf Hf O O O O O O O O Hf O Hf O O O O O Hf O Hf O Hf O O O O O Hf Hf O O Hf Hf O O O O O Hf Hf O O O O Hf Hf O O O O Hf Hf O O O O Hf Hf O O Hf Hf O Hf Hf O O O Hf O O Ga Mg Mg Ga Mg O O Mg O O O O Mg Mg O O", "tags": "00000101101101110010101010110010110000110110010101101101111000011010010022122212111111222121212112212111221211122211112212211211122222211221221111111111111111111", "positions_angstrom": [[2.89, 8.423, 5.682], [7.888, 6.806, 6.031], [8.286, 2.009, 7.009], [9.665, 8.575, 5.534], [4.387, 8.602, 5.107], [8.209, 7.066, 14.267], [6.776, 9.222, 8.564], [4.118, 3.289, 9.754], [7.285, 0.582, 12.306], [8.072, 8.752, 7.7], [0.414, 8.511, 10.635], [9.729, 7.608, 9.961], [1.938, 3.24, 6.749], [6.806, 10.235, 9.767], [3.869, 7.121, 16.349], [8.492, 6.637, 9.484], [1.843, 8.073, 8.223], [3.144, 2.26, 6.27], [7.537, 6.883, 17.177], [1.388, 6.0, 6.224], [6.289, 2.129, 10.395], [4.971, 0.527, 5.517], [0.612, 8.228, 12.205], [1.742, 9.541, 5.325], [6.372, 2.636, 16.879], [8.966, 5.626, 8.219], [8.034, 5.695, 10.689], [9.537, 2.458, 12.522], [0.643, 9.047, 7.682], [0.4, 2.81, 6.445], [0.292, 1.125, 10.044], [2.182, 4.626, 5.986], [0.849, 9.646, 14.53], [10.018, 1.469, 13.66], [7.006, 9.18, 5.272], [5.868, 2.868, 5.961], [1.496, 6.551, 7.756], [10.315, 5.756, 5.927], [1.627, 8.787, 13.413], [7.037, 7.652, 9.432], [8.16, 8.385, 6.106], [6.313, 0.651, 11.047], [5.102, 2.007, 14.076], [10.125, 0.452, 6.055], [8.85, 5.644, 6.595], [1.853, 1.652, 10.13], [0.329, 9.528, 6.144], [1.822, 8.166, 9.825], [4.987, 1.571, 8.021], [9.781, 1.961, 10.989], [8.058, 3.109, 12.88], [9.874, 1.693, 7.026], [4.689, 7.546, 11.471], [4.809, 0.255, 11.498], [2.157, 7.042, 5.247], [2.712, 9.786, 12.672], [6.879, 1.07, 16.597], [1.912, 4.211, 10.8], [0.148, 10.082, 10.436], [5.635, 9.435, 7.437], [4.702, 1.822, 6.428], [6.578, 3.609, 8.323], [3.113, 8.473, 7.299], [1.582, 3.963, 12.377], [0.631, 0.31, 18.567], [1.97, 3.516, 8.334], [2.494, 3.12, 9.779], [10.328, 1.296, 8.511], [8.047, 4.34, 6.131], [5.488, 2.68, 9.127], [7.188, 3.207, 6.853], [5.518, 9.542, 5.824], [2.887, 1.651, 20.949], [9.886, 0.181, 22.342], [2.809, 5.581, 15.242], [6.382, 1.65, 20.954], [4.632, 4.138, 22.719], [4.638, 6.579, 22.77], [4.475, 8.309, 19.069], [4.638, 9.388, 22.715], [4.619, 5.966, 14.223], [6.463, 8.13, 17.077], [8.049, 8.458, 19.14], [2.84, 7.399, 18.069], [7.34, 6.575, 13.0], [-0.216, 5.515, 16.173], [9.884, 4.179, 20.762], [9.881, 6.902, 20.957], [9.892, 9.43, 20.758], [10.029, 9.582, 16.626], [1.139, 9.385, 22.713], [4.229, 1.975, 15.993], [2.884, 4.179, 20.764], [2.975, 3.735, 18.465], [9.884, 1.653, 20.956], [6.591, 3.806, 18.58], [1.078, 8.0, 19.063], [2.885, 6.9, 20.959], [8.132, 4.138, 22.718], [9.146, 7.034, 17.239], [6.389, 6.898, 20.951], [3.073, 0.08, 18.977], [1.296, 0.058, 16.402], [9.453, 6.003, 14.328], [1.139, 1.326, 22.766], [2.887, 0.18, 22.34], [5.385, 7.523, 15.19], [8.131, 6.583, 22.777], [-0.094, 3.93, 12.52], [0.224, 1.765, 16.393], [8.167, 2.756, 19.106], [2.891, 9.425, 20.759], [6.385, 5.432, 22.346], [8.133, 2.768, 21.244], [4.747, 3.159, 19.115], [8.402, 8.605, 14.379], [5.178, 8.973, 13.959], [1.471, 6.463, 16.646], [6.384, 0.183, 22.345], [8.134, 8.018, 21.242], [4.923, 0.419, 19.146], [1.132, 4.135, 22.718], [8.139, 9.391, 22.71], [3.33, 5.605, 18.551], [10.047, 2.345, 18.196], [1.134, 8.016, 21.242], [7.658, 0.342, 17.809], [2.437, 7.509, 13.951], [2.98, 1.652, 17.662], [4.632, 1.331, 22.772], [4.634, 2.77, 21.244], [4.638, 8.016, 21.243], [1.128, 6.577, 22.772], [6.385, 9.428, 20.761], [9.88, 5.431, 22.347], [6.248, 9.487, 18.658], [1.157, 3.048, 19.092], [1.136, 2.768, 21.242], [2.882, 5.43, 22.349], [2.701, 9.456, 17.362], [8.133, 1.331, 22.771], [6.386, 4.176, 20.763], [9.924, 9.019, 18.501], [9.644, 4.056, 17.272], [7.713, 1.052, 15.194], [4.43, 9.135, 12.318], [6.513, 6.93, 11.301], [0.998, 2.436, 14.685], [6.889, 1.772, 13.674], [3.403, 1.154, 13.132], [2.644, 1.179, 15.083], [2.054, 2.536, 12.895], [9.315, 10.236, 14.734], [7.246, 6.472, 15.545], [3.588, 3.93, 16.378], [1.117, 4.343, 15.229], [5.424, 0.343, 16.468], [8.619, 5.072, 12.519], [3.581, 6.478, 12.623], [2.365, 5.12, 13.137], [6.932, 5.643, 18.015]]}, "run_times": ["melt and quench of 2 cells with the learned potential PET-MAD, 64 runs (161 atoms): 2,047 to 5,762 s each on 4 vCPUs (AMD EPYC, Intel Xeon).", "r²SCAN relaxation, 128 runs (161 atoms): 95 to 1,109 s each on 16 vCPUs (AMD EPYC, Intel Xeon).", "HSE06 single point, 4 runs (161 atoms): 437 to 727 s each on 16 vCPUs (AMD EPYC, Intel Xeon)."]}